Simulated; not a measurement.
{"material": "Hf0.5Zr0.5O2 with Y on 12.5% of the cation sites and Mo on 6.25% of the cation sites, stress-free", "wanted": "its permittivity, stiffness and piezoelectric constants", "series": ["Hf0.5Zr0.5O2 with 4 X on cation sites and 2 Mo on cation sites, in a cell of 32 formula units, stress-free: the element X changes", "Hf0.5Zr0.5O2 with 2n Y on cation sites and n Mo on cation sites, in a cell of 32 formula units, stress-free: the number n changes", "Fluorite oxides with 4 Y on cation sites and 2 Mo on cation sites, in a cell of 32 formula units, stress-free: the host changes"], "method": "Plane-wave PAW DFT in our DFT code, at 0 K, in a neutral periodic cell of 32 formula units, Hf13Zr13Y4Mo2O64, with a smooth cutoff centred at 570 eV (510 in HSE06). Structures were searched with the learned potential PET-MAD, and relaxed on the forces of r²SCAN+rVV10. The cations are in one fixed quasi-random arrangement. The search for the tetragonal phase leans against forms in which Hf and Zr lose their eighth bond, so such a form can lie lower. The cell's edges are relaxed and its angles held, but for the monoclinic one. Values in r²SCAN, PBEsol, LDA and HSE06 are each relaxed again in that functional, on its own lattice. Gaps are between the last filled and the first empty level on four k-points that include Γ, after a search for lower electronic states. Optical permittivities and Born charges are by perturbation theory, on k-points that our DFT code refines. The ions' harmonic response, the stiffness and the Berry phases are by finite differences on the k-point (¼, ¼, ¼), and in HSE06 on those four points.", "definitions": "Permittivities are relative and at fixed strain, stiffnesses are at fixed field, and piezoelectric constants are the proper ones. All are those of one domain, with no part from moving walls, hopping defects or a change of phase. Axes 1, 2 and 3 are x, y and z, which lie along or near each cell's a, b and c. In the polar phase a is the long axis, and c points along the polarisation as counted from the fluorite structure. The tetragonal phase has a cell like the fluorite's, and its fourfold axis is that of its largest shift, which is usually a. d33f is along c, with the plane across it clamped. A mean is a third of the trace. The effective polar frequency is that at which one vibration with all the Born charges' strength would give the ions' part of the permittivity. The shifts are means along axis 3, for a field or a strain along it, and linearity is tested only there. Coordinations are Hoppe's effective ones.", "known_errors": ["Mean errors of r²SCAN+rVV10 against measurements at room temperature, with marks that were set beforehand: monoclinic and polar fluorites' static permittivity, 17% on 4 values (mark 25%); bulk yttria-stabilised zirconia's static permittivity, 21% on 4 values (mark 20%) and 44% on 1 change with doping, which misses; doped tetragonal and cubic films' static permittivity, 41% on 6 values (mark 25%), which misses; yttria-stabilised zirconia's optical permittivity, 9% on 1 value (mark 10%).", "For HfO2 and its alloys alone, the sizes were off by these amounts: static permittivity −31 to +145% (8 values).", "For ZrO2 and its alloys alone, the sizes were off by these amounts: static permittivity −11 to +27% (6 values); optical permittivity +9% (1 value).", "Laboratories differ by up to about half on these permittivities. Stiffnesses, piezoelectric constants, strained films and uncompensated vacancies weren't checked against measurements.", "Against denser k-meshes, in one or two doped cells, the semilocal permittivities, stiffnesses and e33 moved by 0.2% at most, and the shears' e by under 2%, but the one k-point splits tetragonal HfO2's two equal principal values by up to 6%.", "In 16 polar cells VASP, along our DFT code's patterns of shifts, differed on average by 2.9% in the ions' part of ε33, 3.7% in e33 and 0.6% in C33.", "In 3 doped hafnias, the standard deviation between two or three quasi-random arrangements was 0 to 2% in the monoclinic phase's mean static permittivity, 1 to 5% in the polar one's, 18 to 39% in the tetragonal one's and 7 to 43% in e33.", "In 5 doped zirconias, the standard deviation between two or three quasi-random arrangements was 0 to 1% in the monoclinic phase's mean static permittivity, 1 to 10% in the polar one's, 2 to 7% in the tetragonal one's and 3 to 32% in e33."], "doubts": ["Some of these results are doubtful; see the notes after them."], "phases": {"polar orthorhombic (Pca2₁)": {"mean_static_permittivity": {"r²SCAN+rVV10": 24.7, "r²SCAN": 25.7, "PBEsol": 26.2, "LDA": 24.6, "HSE06": 25.0}, "static_permittivity_11_22_33": {"r²SCAN+rVV10": [20.2, 27.0, 26.9], "r²SCAN": [20.5, 28.5, 28.1], "PBEsol": [21.7, 29.2, 27.8], "LDA": [20.7, 27.2, 25.9], "HSE06": [19.7, 27.5, 27.7]}, "mean_optical_permittivity": {"r²SCAN+rVV10": 4.98, "r²SCAN": 4.94, "PBEsol": 5.44, "LDA": 5.48, "HSE06": 4.57}, "e33_C_per_m2": {"r²SCAN+rVV10": -1.82, "r²SCAN": -1.74, "PBEsol": -1.69, "LDA": -1.87, "HSE06": -1.79}, "e31_C_per_m2": {"r²SCAN+rVV10": -2.13, "r²SCAN": -2.53, "PBEsol": -2.03, "LDA": -1.61, "HSE06": -2.82}, "e32_C_per_m2": {"r²SCAN+rVV10": -1.79, "r²SCAN": -1.8, "PBEsol": -1.69, "LDA": -1.67, "HSE06": -1.79}, "e15_C_per_m2": {"r²SCAN+rVV10": -0.3, "r²SCAN": -0.37, "PBEsol": -0.31, "LDA": -0.21, "HSE06": -0.42}, "e24_C_per_m2": {"r²SCAN+rVV10": 0.68, "r²SCAN": 0.61, "PBEsol": 0.7, "LDA": 0.78, "HSE06": 0.46}, "d33_pm_per_V": {"r²SCAN+rVV10": -3.2, "r²SCAN": -2.8, "PBEsol": -2.9, "LDA": -3.8, "HSE06": -3.0}, "d31_pm_per_V": {"r²SCAN+rVV10": -5.0, "r²SCAN": -7.9, "PBEsol": -4.9, "LDA": -2.4, "HSE06": -10.9}, "d32_pm_per_V": {"r²SCAN+rVV10": -2.3, "r²SCAN": -1.9, "PBEsol": -2.3, "LDA": -2.4, "HSE06": -1.5}, "d15_pm_per_V": {"r²SCAN+rVV10": -4.1, "r²SCAN": -5.9, "PBEsol": -4.5, "LDA": -2.7, "HSE06": -7.8}, "d24_pm_per_V": {"r²SCAN+rVV10": 8.4, "r²SCAN": 7.7, "PBEsol": 9.3, "LDA": 9.7, "HSE06": 5.8}, "d33f_pm_per_V": {"r²SCAN+rVV10": -5.28, "r²SCAN": -5.11, "PBEsol": -5.06, "LDA": -5.38, "HSE06": -5.31}, "C11_C22_C33_GPa": {"r²SCAN+rVV10": [313, 357, 355], "r²SCAN": [277, 353, 353], "PBEsol": [303, 343, 344], "LDA": [350, 365, 357], "HSE06": [253, 356, 356]}, "C23_C13_C12_GPa": {"r²SCAN+rVV10": [117, 93, 120], "r²SCAN": [114, 79, 106], "PBEsol": [116, 94, 118], "LDA": [125, 114, 141], "HSE06": [111, 66, 96]}, "C44_C55_C66_GPa": {"r²SCAN+rVV10": [81, 72, 110], "r²SCAN": [79, 63, 103], "PBEsol": [76, 67, 104], "LDA": [82, 79, 115], "HSE06": [79, 57, 102]}, "Hill_bulk_and_shear_moduli_GPa": {"r²SCAN+rVV10": [186, 97], "r²SCAN": [173, 91], "PBEsol": [182, 91], "LDA": [203, 99], "HSE06": [162, 89]}, "gap_eV": {"r²SCAN+rVV10": 2.11, "r²SCAN": 2.15, "PBEsol": 1.84, "LDA": 1.8, "HSE06": 3.36}, "lattice_constants_A": {"r²SCAN+rVV10": [5.29, 5.074, 5.094], "r²SCAN": [5.312, 5.087, 5.11], "PBEsol": [5.279, 5.068, 5.087], "LDA": [5.226, 5.028, 5.043], "HSE06": [5.308, 5.081, 5.103]}, "what_explains_them_in_r²SCAN+rVV10": {"volume_per_cation_site_A3": 34.19, "density_g_per_cm3": 7.708, "by_element": {"Y": {"coordination": 6.7, "bond_A": 2.264, "bader_charge_e": 2.25, "mean_born_charge_e": 4.06, "shift_against_O_pm_per_MV_per_cm": 1.1, "shift_against_O_pm_per_percent_of_strain": -1.88}, "Hf": {"coordination": 6.6, "bond_A": 2.13, "bader_charge_e": 2.73, "mean_born_charge_e": 5.28, "shift_against_O_pm_per_MV_per_cm": 0.89, "shift_against_O_pm_per_percent_of_strain": -1.2}, "Zr": {"coordination": 6.5, "bond_A": 2.141, "bader_charge_e": 2.68, "mean_born_charge_e": 5.34, "shift_against_O_pm_per_MV_per_cm": 0.93, "shift_against_O_pm_per_percent_of_strain": -1.15}, "Mo": {"coordination": 5.1, "bond_A": 1.9, "bader_charge_e": 2.84, "mean_born_charge_e": 6.16, "shift_against_O_pm_per_MV_per_cm": 0.8, "shift_against_O_pm_per_percent_of_strain": -1.4}, "O": {"coordination": 3.2, "bond_A": 2.119, "bader_charge_e": -1.33, "mean_born_charge_e": -2.6}}, "largest_shear_stress_that_the_held_shape_leaves_GPa": 0.7, "anions'_mean_polar_shift_A": 0.264, "effective_polar_frequency_per_cm": 293, "ions'_part_of_the_permittivity_33": {"linear": 22.0, "between fields of ±1 MV/cm": 22.0}, "with_the_ions_clamped": {"e33_C_per_m2": 0.61, "C33_GPa": 428}, "ions'_part_of_e33_C_per_m2": {"linear": -2.42, "between strains of ±0.5%": -2.42}}}, "tetragonal (P4₂/nmc)": {"mean_static_permittivity": {"r²SCAN+rVV10": 33.1, "r²SCAN": 35.1, "PBEsol": 34.2, "LDA": 35.4, "HSE06": 32.5}, "static_permittivity's_principal_values": {"r²SCAN+rVV10": [23.3, 35.7, 40.3], "r²SCAN": [23.2, 39.0, 42.9], "PBEsol": [25.2, 36.4, 41.0], "LDA": [25.0, 36.9, 44.3], "HSE06": [22.9, 34.8, 39.7]}, "mean_optical_permittivity": {"r²SCAN+rVV10": 4.95, "r²SCAN": 4.91, "PBEsol": 5.41, "LDA": 5.44, "HSE06": 4.57}, "Hill_bulk_and_shear_moduli_GPa": {"r²SCAN+rVV10": [194, 63]}, "gap_eV": {"r²SCAN+rVV10": 2.6, "r²SCAN": 2.6, "PBEsol": 2.32, "LDA": 2.28, "HSE06": 3.83}, "lattice_constants_A": {"r²SCAN+rVV10": [5.21, 5.116, 5.097], "r²SCAN": [5.235, 5.126, 5.108], "PBEsol": [5.195, 5.11, 5.089], "LDA": [5.132, 5.069, 5.048], "HSE06": [5.218, 5.119, 5.099]}, "share_of_Hf_and_Zr_with_eight_bonds_of_those_that_vacancies_allow": {"r²SCAN+rVV10": 0.62, "r²SCAN": 0.54, "PBEsol": 0.5, "LDA": 0.69, "HSE06": 0.58}, "what_explains_them_in_r²SCAN+rVV10": {"volume_per_cation_site_A3": 33.96, "density_g_per_cm3": 7.759, "by_element": {"Y": {"coordination": 7.6, "bond_A": 2.304, "bader_charge_e": 2.26, "mean_born_charge_e": 4.0, "shift_against_O_pm_per_MV_per_cm": 1.19}, "Hf": {"coordination": 6.6, "bond_A": 2.137, "bader_charge_e": 2.73, "mean_born_charge_e": 5.34, "shift_against_O_pm_per_MV_per_cm": 1.43}, "Zr": {"coordination": 6.9, "bond_A": 2.16, "bader_charge_e": 2.7, "mean_born_charge_e": 5.44, "shift_against_O_pm_per_MV_per_cm": 1.37}, "Mo": {"coordination": 4.3, "bond_A": 1.822, "bader_charge_e": 2.84, "mean_born_charge_e": 6.05, "shift_against_O_pm_per_MV_per_cm": 1.28}, "O": {"coordination": 3.2, "bond_A": 2.122, "bader_charge_e": -1.33, "mean_born_charge_e": -2.63}}, "largest_shear_stress_that_the_held_shape_leaves_GPa": 1.4, "anions'_mean_tetragonal_shift_along_a_b_c_A": [0.24, 0.08, 0.02], "effective_polar_frequency_per_cm": 246, "ions'_part_of_the_permittivity_33": {"linear": 34.2, "between fields of ±1 MV/cm": 34.6}}}, "monoclinic (P2₁/c)": {"mean_static_permittivity": {"r²SCAN+rVV10": 20.0, "r²SCAN": 20.6, "PBEsol": 21.1, "LDA": 19.9, "HSE06": 20.3}, "static_permittivity's_principal_values": {"r²SCAN+rVV10": [15.9, 21.2, 23.0], "r²SCAN": [16.2, 21.8, 23.9], "PBEsol": [16.8, 22.1, 24.3], "LDA": [15.9, 20.9, 22.9], "HSE06": [15.8, 21.2, 23.8]}, "mean_optical_permittivity": {"r²SCAN+rVV10": 4.9, "r²SCAN": 4.84, "PBEsol": 5.33, "LDA": 5.37, "HSE06": 4.46}, "Hill_bulk_and_shear_moduli_GPa": {"r²SCAN+rVV10": [153, 88]}, "gap_eV": {"r²SCAN+rVV10": 2.05, "r²SCAN": 2.03, "PBEsol": 1.75, "LDA": 1.76, "HSE06": 3.19}, "lattice_constants_A": {"r²SCAN+rVV10": [5.279, 5.134, 5.233], "r²SCAN": [5.336, 5.162, 5.225], "PBEsol": [5.292, 5.139, 5.217], "LDA": [5.227, 5.092, 5.184], "HSE06": [5.353, 5.167, 5.199]}, "what_explains_them_in_r²SCAN+rVV10": {"angles_deg": [90.0, 90.0, 99.0], "volume_per_cation_site_A3": 35.02, "density_g_per_cm3": 7.524, "by_element": {"Y": {"coordination": 6.7, "bond_A": 2.254, "bader_charge_e": 2.24, "mean_born_charge_e": 4.0, "shift_against_O_pm_per_MV_per_cm": 0.54}, "Hf": {"coordination": 6.7, "bond_A": 2.129, "bader_charge_e": 2.72, "mean_born_charge_e": 5.25, "shift_against_O_pm_per_MV_per_cm": 0.61}, "Zr": {"coordination": 6.6, "bond_A": 2.139, "bader_charge_e": 2.68, "mean_born_charge_e": 5.28, "shift_against_O_pm_per_MV_per_cm": 0.57}, "Mo": {"coordination": 5.8, "bond_A": 1.953, "bader_charge_e": 2.85, "mean_born_charge_e": 6.36, "shift_against_O_pm_per_MV_per_cm": 0.58}, "O": {"coordination": 3.3, "bond_A": 2.126, "bader_charge_e": -1.33, "mean_born_charge_e": -2.59}}, "largest_shear_stress_that_the_held_shape_leaves_GPa": 0.7, "effective_polar_frequency_per_cm": 333, "ions'_part_of_the_permittivity_33": {"linear": 16.1, "between fields of ±1 MV/cm": 16.1}}}}, "changes": {"from": "Hf0.5Zr0.5O2, stress-free", "the polar phase's mean static permittivity": {"r²SCAN+rVV10": 1.8, "r²SCAN": 2.1, "PBEsol": 2.0, "LDA": 1.9, "HSE06": 2.3, "methods_agree_on_the_sign": "yes"}, "the polar phase's e33, in C/m²": {"r²SCAN+rVV10": -0.3, "r²SCAN": -0.37, "PBEsol": -0.25, "LDA": -0.26, "HSE06": -0.44, "methods_agree_on_the_sign": "yes"}, "the polar phase's d33 with its plane clamped, in pm/V": {"r²SCAN+rVV10": -1.4, "r²SCAN": -1.63, "PBEsol": -1.24, "LDA": -1.22, "HSE06": -1.99, "methods_agree_on_the_sign": "yes"}, "the tetragonal phase's mean static permittivity": {"r²SCAN+rVV10": -27.1, "r²SCAN": -42.2, "PBEsol": -29.2, "LDA": -10.8, "HSE06": -30.4, "methods_agree_on_the_sign": "yes"}, "the monoclinic phase's mean static permittivity": {"r²SCAN+rVV10": 1.5, "r²SCAN": 1.8, "PBEsol": 1.7, "LDA": 1.4, "HSE06": 2.2, "methods_agree_on_the_sign": "yes"}}, "r²SCAN+rVV10_structure_of_the_polar_phase": {"cell_A": [[10.58, 0.0, 0.0], [0.0, 10.148, 0.0], [0.0, 0.0, 10.189]], "fractional_positions": {"Y": "0.9857 0.9942 0.0036; 0.4890 0.4960 0.4933; 0.5120 0.2554 0.2509; 0.2620 0.4921 0.7460", "Hf": "0.9874 0.9898 0.4980; 0.0125 0.7570 0.2501; 0.9858 0.4853 0.4996; 0.0199 0.2564 0.7447; 0.7381 0.7614 0.5015; 0.7373 0.2578 0.4997; 0.5146 0.7589 0.2478; 0.4852 0.4893 0.0089; 0.5128 0.2598 0.7542; 0.2651 0.9856 0.2536; 0.2304 0.7593 0.9990; 0.2276 0.7513 0.4930; 0.2343 0.2634 0.0018", "Zr": "0.0177 0.7576 0.7498; 0.9855 0.4925 0.0015; 0.0187 0.2552 0.2489; 0.7725 0.9980 0.7456; 0.7651 0.9907 0.2531; 0.7384 0.7571 0.0086; 0.7652 0.4877 0.2548; 0.7300 0.2557 0.0015; 0.4768 0.9934 0.0002; 0.4897 0.9997 0.4965; 0.2605 0.9947 0.7508; 0.2644 0.4913 0.2485; 0.2390 0.2565 0.4996", "Mo": "0.7667 0.4890 0.7529; 0.5100 0.7676 0.7417", "O": "0.8565 0.8515 0.8697; 0.8879 0.8559 0.6215; 0.8654 0.8540 0.3777; 0.8761 0.8470 0.1307; 0.9311 0.5798 0.8104; 0.8093 0.5854 0.5860; 0.9271 0.5926 0.3297; 0.8182 0.5911 0.0738; 0.8504 0.3663 0.8669; 0.8859 0.3564 0.6267; 0.8702 0.3518 0.3762; 0.8847 0.3572 0.1222; 0.9278 0.1010 0.8171; 0.8222 0.0897 0.5691; 0.9369 0.0864 0.3216; 0.8115 0.0979 0.0831; 0.6015 0.8657 0.8660; 0.6383 0.8969 0.6266; 0.6166 0.8841 0.3780; 0.6315 0.8974 0.1213; 0.6985 0.6335 0.8201; 0.5707 0.6739 0.5992; 0.6757 0.6508 0.3383; 0.5723 0.6586 0.0737; 0.6156 0.4020 0.8714; 0.6513 0.3954 0.6384; 0.6321 0.3888 0.3785; 0.6336 0.3975 0.1217; 0.6793 0.1551 0.8219; 0.5695 0.1655 0.5738; 0.6840 0.1454 0.3373; 0.5654 0.1600 0.0561; 0.3603 0.8586 0.8744; 0.3971 0.8569 0.6361; 0.3641 0.8472 0.3811; 0.3834 0.8552 0.1271; 0.4520 0.6234 0.8214; 0.3207 0.6033 0.5675; 0.4305 0.5916 0.3002; 0.3187 0.5932 0.0574; 0.3764 0.3606 0.8793; 0.3872 0.3458 0.6254; 0.3580 0.3600 0.3747; 0.3763 0.3613 0.1219; 0.4322 0.0900 0.8192; 0.3190 0.0827 0.5684; 0.4314 0.0739 0.3229; 0.3174 0.0915 0.0742; 0.1171 0.8952 0.8688; 0.1390 0.8860 0.6217; 0.1125 0.8917 0.3732; 0.1375 0.8861 0.1302; 0.1727 0.6620 0.8310; 0.0639 0.6523 0.5721; 0.1759 0.6568 0.3207; 0.0627 0.6596 0.0733; 0.1062 0.3837 0.8781; 0.1298 0.3865 0.6179; 0.1139 0.3923 0.3734; 0.1333 0.4016 0.1231; 0.1863 0.1619 0.8225; 0.0723 0.1497 0.5769; 0.1851 0.1546 0.3236; 0.0763 0.1693 0.0770"}}, "notes_on_the_results": {"doubts": ["In every method the tetragonal cell has distorted with the cell's own period, and only 50 to 69% of the Hf and Zr that could have eight bonds keep them. That can halve its permittivity."]}, "run_times": ["one phase's search with PET-MAD, and its r²SCAN+rVV10 relaxations in our DFT code, 6 runs (96 atoms): 245 to 464 s each on 8 vCPUs (AMD EPYC, Intel Xeon).", "r²SCAN+rVV10 relaxations and responses to fields and strains, for 3 phases, in our DFT code (96 atoms): 7,601 s on 16 vCPUs (Intel Xeon).", "the phases relaxed again in r²SCAN, in our DFT code, with steps from PET-MAD (96 atoms): 264 s on 8 vCPUs (Intel Xeon).", "r²SCAN relaxations and responses to fields and strains, for 3 phases, in our DFT code (96 atoms): 2,216 s on 16 vCPUs (Intel Xeon).", "the phases relaxed again in PBEsol, in our DFT code, with steps from PET-MAD (96 atoms): 170 s on 8 vCPUs (AMD EPYC).", "PBEsol relaxations and responses to fields and strains, for 3 phases, in our DFT code (96 atoms): 3,049 s on 16 vCPUs (Intel Xeon).", "the phases relaxed again in LDA, in our DFT code, with steps from PET-MAD (96 atoms): 175 s on 8 vCPUs (Intel Xeon).", "LDA relaxations and responses to fields and strains, for 3 phases, in our DFT code (96 atoms): 1,588 s on 16 vCPUs (AMD EPYC).", "HSE06 relaxations and responses to fields and strains, for 3 phases, in our DFT code (96 atoms): 503 s on one H100."]}